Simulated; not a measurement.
{"formula": "Y(SH)S", "space_group": "P2_1/m", "property": "relaxed structure and formation energy", "method": {"name": "r²SCAN", "program": "dft", "known_error": "On compounds other than oxides and halides in our tests, it missed measured formation enthalpies by 0.06 eV per atom and volumes by 1.6% on average. Its competing phases and elements may have used any of our builds. Put on one zero, their energies agreed within 0.13 meV per atom in nine of ten, but about one magnetic run in fifty ended in another state."}, "notes": ["A learned potential took the relaxation's first steps, and DFT finished it. No distortion of lower symmetry was looked for, except any that an order of spins or orbitals brings, so the crystal may be unstable against one.", "The hull is built from a list of measured and predicted phases of these elements, in the same method. Most of those were relaxed by a learned potential and then loosely by DFT, which in a few left the potential's cell as it was.", "In our tests the cohesive energies of 22 transition metals missed by 0.4 eV per atom on average, and a compound carries its elements' errors in proportion.", "The formation energy leaves out zero-point energy, which matters with so much hydrogen.", "A label such as S1 counts that element's sites, in the structure's order.", "The formation energy is relative to hcp Y (ferromagnetic in r²SCAN, unlike the real metal; the moments lower that metal by about 40 meV per Y atom), H₂ molecules and orthorhombic S₈.", "Our list of phases has no other structure of this formula, so none was compared.", "The gap in r²SCAN is typically 20 to 30% too narrow, by our tests."], "structure": {"cell": {"a": 5.383, "b": 4.182, "c": 7.218, "beta": 109.18}, "sites": [["Y", "2e", 0.1701, 0.25, 0.3182], ["H", "2e", 0.505, 0.25, 0.9224], ["S", "2e", 0.7213, 0.25, 0.4253], ["S", "2e", 0.7606, 0.25, 0.9389]], "relaxed_in": "r²SCAN", "before_relaxation": {"source": "a calculated one, made by putting other elements into a structure from the Materials Project or the Crystallography Open Database and relaxing it with the learned potential PET-OMat", "space_group": "P2_1/m", "cell": {"a": 5.389, "b": 4.201, "c": 7.252, "beta": 109.52}, "sites": [["Y", "2e", 0.169, 0.25, 0.3186], ["H", "2e", 0.5046, 0.25, 0.9216], ["S", "2e", 0.7218, 0.25, 0.4267], ["S", "2e", 0.7613, 0.25, 0.9374]]}}, "values": {"formation_energy_eV_per_atom": -1.563, "energy_above_hull_meV_per_atom": 7, "cohesive_energy_eV_per_atom": 4.65, "band_gap_eV": 2.44, "gap_is_direct": false, "least_direct_gap_eV": 2.52, "density_g_per_cm3": 3.33, "volume_Å3_per_atom": 19.18, "magnetic_order": "none", "dimensions_of_bonding": 3, "is_polar": false, "nearest_neighbours_Å": {"H–S": 1.34, "Y–S": 2.73}, "neighbours": {"Y": "7 S at 2.73 to 2.90 Å", "H": "1 S at 1.34 Å, facing 2 S at 2.89 Å (S–H···S 125°)", "S1": "4 Y (2 at 2.73, 1 at 2.77 and 1 at 2.81 Å)", "S2": "1 H at 1.34 Å and 3 Y at 2.90 Å"}, "lowest_mixture_of_other_formulas": [{"formula": "Y2S3", "space_group": "Ia-3", "share_of_atoms": 0.625, "formation_energy_eV_per_atom": -2.408, "structure_is_by_analogy": true}, {"formula": "H2S", "space_group": "Pbcm", "share_of_atoms": 0.375, "formation_energy_eV_per_atom": -0.171, "structure_is_from": "the Materials Project"}], "energy_above_that_mixture_meV_per_atom": 7}, "notes_on_the_results": {"notes": ["Through its 7 S, Y shares edges with 8 Y, and corners with 2 Y.", "The Y₂S₃ in the mixture lies 9 meV per atom below a measured form, which is in space group P2_1/m (COD 4030479).", "The relaxed crystal is itself among the listed phases, one built by analogy with a form of YO₂H.", "No moments survive from a start with parallel spins.", "The band gap is indirect, from the zone-boundary point k = (0.5, 0, 0) to Γ. The least direct gap lies at Γ. Here k is in the reciprocal axes of the conventional cell."]}, "run_times": {"relaxation_and_ground_state": ["The learned potential PET-MAD, first guess at the structure, which DFT may not use (8 atoms): 12 s on 4 vCPUs (AMD EPYC).", "r²SCAN single point, 2 runs (8 atoms): 10 s (72 k-points, spin-polarised) and 11 s (240 k-points) on 4 vCPUs (Intel Xeon).", "r²SCAN relaxation (8 atoms, 72 k-points, 7 steps): 13 s on 4 vCPUs (Intel Xeon).", "r²SCAN single point with band energies, 2 runs (8 atoms, 72 k-points): 9 s (bands at 25 k-points) and 12 s (bands at 128 k-points) on 4 vCPUs (Intel Xeon).", "Together these used 4.5 vCPU-minutes."]}}